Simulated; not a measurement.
{"formula": "Li2Pb3PaS6", "space_group": "C2/m", "property": "band gap", "method": {"name": "HSE06, without phonons or spin–orbit coupling", "program": "dft", "known_error": "We have no test on such magnets, and in our tests on four magnetic dioxides of actinides HSE06 missed the measured gap by 0.3 eV on average."}, "notes": ["The least direct gap is taken within one spin.", "Spin–orbit coupling, which is left out, may narrow this gap.", "In our tests on 186 insulators with lead, it took 0.3 eV off the gap in the median, and up to 1.4.", "HSE06 with spin–orbit coupling isn't set up here for magnets.", "Coordinates of k are in the reciprocal axes of the conventional cell.", "The remaining notes are on the crystal's structure and ground state.", "Few compounds of Pa have been made, so a missing competing phase is likelier than usual.", "A partly filled 5f shell has several states in r²SCAN, and a calculation can end in one that is up to 0.1 eV per atom above the lowest, with another gap and another ranking of the magnetic orders.", "r²SCAN puts the filled 5f levels of protactinium too high and the empty ones too low, so the real gap may be much wider than r²SCAN's.", "The ground state's two gaps alone don't show whether spin–orbit coupling has inverted the bands.", "r²SCAN can choose the wrong magnetic order, or give one to a crystal that really has none."], "caution": "The crystal's structure or ground state is in some doubt; see the notes after the results.", "structure": {"cell": {"a": 6.967, "b": 12.176, "c": 7.151, "beta": 108.02}, "sites": [["Li", "4g", 0, 0.1818, 0], ["Pb", "2c", 0, 0, 0.5], ["Pb", "4h", 0, 0.3332, 0.5], ["Pa", "2b", 0, 0.5, 0], ["S", "4i", 0.2617, 0, 0.243], ["S", "8j", 0.2398, 0.3391, 0.221]], "relaxed_in": "r²SCAN", "starting_structure": "a calculated one from the Alexandria database"}, "values": {"band_gap_eV": 2.11, "gap_type": "indirect, but nearly direct", "valence_top_at": "zone-boundary point k = (0, 0, 0.5)", "conduction_bottom_at": "zone-boundary point k = (0.5, 0.5, −0.5)", "least_direct_gap_eV": 2.14, "least_direct_gap_at": "zone-boundary point k = (0.5, 0.5, −0.5)", "band_gap_with_spin_orbit_eV": null}, "ground_state": {"method": "r²SCAN", "program": "dft", "energy_above_hull_meV_per_atom": 33, "band_gap_eV": 0.71, "band_gap_with_spin_orbit_eV": 0.39, "magnetic_order": "ferromagnetic", "kind_of_order_is_decided_in_this_method": false}, "notes_on_the_results": {"notes": ["Both edges belong to the majority spin.", "The remaining notes are on the crystal's structure and ground state.", "The ground state's moments on protactinium are the spins alone, without the orbital moments that spin–orbit coupling brings. The real moments on protactinium, and their order, may be quite different, or they may vanish.", "The magnetic order is undecided, since the lowest states are too close to rank with confidence.", "The gap depends on the order: in r²SCAN and on the same k-points, another state, with opposed spins and no net moment, has a gap that is 0.05 eV wider."]}, "run_times": {"this_property": ["HSE06 single point with band energies, 2 runs (12 atoms, 3×3×3 k-mesh, bands at 7 k-points, spin-polarised): 2.2 to 2.9 min each on 16 vCPUs.", "PBEsol+U single point, 2 runs (12 atoms, 12 k-points, spin-polarised): 12 to 17 s each on 4 vCPUs (Intel Xeon).", "PBEsol+U search for the lowest filling of the orbitals (12 atoms, 12 k-points, spin-polarised, light settings): 12 s on 4 vCPUs (Intel Xeon).", "Together these used 84 vCPU-minutes."]}}